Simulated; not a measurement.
{"material": "amorphous SiO₂/largely crystalline HfO₂ with an oxide layer of 75% Sr and 25% Ba", "family": "dipole layers between amorphous silica and largely crystalline hafnia", "design": {"dopant": "Ba", "codopant": "Sr", "share": 75}, "added_cations_1e14_per_cm2": {"Ba": 1.81, "Sr": 5.44}, "method": "Learned potentials made this structure. NEP89 quenched the two films, and PET-MAD relaxed them, and then, with every mass set to 25 u, melted the middle of the stack at 5000 K, held it at 3200 K for 4.5 ps, cooled it to 1400 K in 9 ps and then to 100 K, and relaxed it. r²SCAN at 500 eV (PAW, Γ point, dipole correction) then relaxed it for up to 12 steps, towards 0.12 eV/Å. Atoms tagged 0 stayed where the potentials put them, and those tagged 2 moved as one body. The undoped stacks' and crystalline oxides' values were calculated beforehand in the DFT code, with the same PAW files. A threshold shift is the vacuum step of a blank, which is the same stack with a layer of HfO₂, less this stack's.", "check_against_measurements": "This method missed its check: for six elements, differences between mean shifts were 0.32 V off, where 0.25 was allowed and predicting no change gives 0.44. That supports a large change's direction, and not its size. The other quantities are unchecked. No measured shift was compared for Ba. Measured with Sr alone, in other stacks: the most negative of five caps of unknown dose (Kirsch et al., Applied Physics Letters, 2008), whose shifts were 0.25 to 0.6 V in size (Sivasubramani et al., VLSI Symposium 2007).", "limits": "There is no silicon channel, gate metal or fixed charge, and the layer was put at the interface by hand. The potentials have no explicit long-range electrostatics. PET-MAD's energies favour large dipoles more than r²SCAN's do, so it probably exaggerates differences between layers. The slab's free faces can set its gap. The melt's height is fixed by an assumed volume for each oxide, which the added thickness mostly repeats.", "note": "This is one small glass. Its step scatters from glass to glass by 0.6 to 1.2 V, depending on the layer, so only the mean of many is a prediction. A state's shares are as the DFT code divides it among the atoms, and another division would give other shares.", "zero_of_the_shifts": "The blank only adds HfO₂ to HfO₂, which should shift nothing, yet its vacuum step lies 0.26 ± 0.05 V from that of the stack with no layer, for an unknown cause. So the zero of these shifts is unsure by about that much, and those from the blank were mostly more negative than the measured ones.", "threshold_shift_of_all_cells_V": {"mean": -1.08, "standard_error": 0.088, "cells": 127, "mean_from_the_stack_with_no_layer": -0.823}, "r2SCAN": {"vacuum_step_hafnia_less_silica_eV": -1.105, "slab_gap_eV": 4.238, "highest_filled_state_shares": {"O": 0.95, "Si": 0.0, "Hf": 0.05, "Sr": 0.01, "Ba": 0.0}, "lowest_empty_state_shares": {"O": 0.6, "Si": 0.04, "Hf": 0.14, "Sr": 0.18, "Ba": 0.03}, "threshold_shift_V": -0.171, "largest_force_left_eV_per_angstrom": 0.205, "dopants": {"Ba": {"effective_coordination_number": 4.2, "oxygen_bond_angstrom": 2.606, "share_of_its_oxygens_on_Si": 0.56, "share_of_its_oxygens_on_Hf": 0.56}, "Sr": {"effective_coordination_number": 6.16, "oxygen_bond_angstrom": 2.574, "share_of_its_oxygens_on_Si": 0.42, "share_of_its_oxygens_on_Hf": 0.74}}, "Si_O_Si_bridges": 43, "oxygens_on_one_Si": 11, "O_O_bonds": 0}, "structure_from_the_learned_potentials": {"cell_angstrom": [10.5, 10.5, 29.0], "elements": "O O O O O O Si O Si Si Si O O O O O Si Si Si O O O O O O Si Si Si O O O Si O O O O Si O O O O Si O O O O Si Si O O Si Si O O Si O O O O O Si Si Si Si O O O Si O O O Si O O Hf O O Hf Hf Hf O O O Hf O O O O Hf O O O Hf O O Hf O O O O Hf O Hf O O Hf O O O O O O Hf Hf Hf O Hf Hf O O O Hf Hf O Hf O O O Hf O Hf O O O O O O O O Hf Hf O O Hf O O O Sr Sr Sr Sr O O Ba Sr O O Sr Ba O", "tags": "0100011001001011101011011001110111101000011011110111000011000001101010102222111211211221221221212221112212222111221111111222111212112121212222111111111111111111", "positions_angstrom": [[2.609, 7.785, 8.129], [5.894, 5.885, 11.434], [5.663, 5.964, 8.346], [4.306, 8.141, 6.181], [8.296, 1.01, 6.018], [7.584, 7.868, 11.914], [9.136, 0.99, 11.98], [8.242, 5.737, 7.341], [5.286, 4.387, 8.28], [9.264, 3.904, 11.427], [10.488, 8.053, 6.295], [6.395, 3.799, 7.271], [3.513, 5.03, 11.324], [2.153, 3.563, 5.561], [5.393, 3.833, 9.785], [1.236, 9.816, 9.331], [1.849, 4.542, 11.772], [8.825, 5.439, 5.855], [1.305, 8.216, 8.969], [3.838, 4.085, 7.618], [4.735, 1.067, 10.079], [1.602, 6.031, 12.511], [0.274, 1.742, 5.851], [6.713, 9.849, 10.174], [3.238, 8.05, 12.614], [6.728, 1.001, 6.348], [0.624, 3.317, 6.095], [1.712, 5.625, 16.675], [7.766, 6.755, 9.641], [9.589, 0.455, 10.536], [6.477, 1.127, 7.976], [5.692, 0.25, 9.154], [2.396, 3.466, 12.891], [5.566, 9.342, 12.6], [5.31, 3.5, 12.473], [6.797, 8.0, 7.365], [0.569, 3.457, 9.244], [1.538, 8.068, 5.777], [9.853, 0.628, 8.045], [2.889, 5.972, 6.106], [6.051, 10.086, 5.924], [1.725, 7.579, 12.047], [1.053, 1.913, 9.586], [4.785, 4.361, 5.201], [8.892, 0.329, 15.139], [1.537, 4.36, 10.144], [4.308, 8.899, 13.586], [0.197, 0.546, 9.378], [9.567, 6.902, 5.557], [9.55, 3.691, 9.836], [6.926, 9.366, 11.698], [7.39, 6.422, 11.17], [9.976, 4.324, 5.525], [4.895, 9.647, 8.246], [7.15, 6.618, 8.158], [6.222, 2.207, 5.364], [3.218, 5.975, 16.121], [1.475, 7.55, 10.432], [7.487, 4.775, 5.092], [0.604, 3.731, 7.65], [3.409, 4.463, 6.084], [5.507, 8.925, 6.927], [6.265, 3.812, 5.65], [5.026, 4.469, 11.233], [3.7, 10.257, 14.162], [0.049, 7.833, 7.947], [10.406, 0.864, 12.967], [2.859, 7.511, 6.546], [0.133, 4.031, 12.242], [9.984, 9.557, 5.946], [7.977, 10.405, 12.461], [9.77, 0.587, 6.438], [8.807, 3.658, 21.894], [1.814, 8.909, 21.901], [7.058, 10.322, 22.379], [3.558, 1.263, 23.908], [1.862, 4.774, 18.044], [6.459, 1.132, 18.476], [1.76, 3.76, 19.73], [5.309, 2.41, 23.482], [9.391, 7.645, 18.7], [4.231, 7.633, 18.331], [3.563, 8.954, 23.859], [10.19, 9.595, 14.137], [5.468, 9.969, 17.884], [1.81, 6.187, 22.091], [7.06, 6.513, 23.903], [0.89, 4.894, 15.519], [7.059, 5.072, 22.378], [1.81, 3.659, 21.897], [8.189, 2.204, 18.628], [5.312, 3.656, 21.895], [3.559, 10.322, 22.383], [1.374, 9.518, 18.136], [8.809, 8.906, 21.897], [7.655, 6.363, 18.6], [0.061, 6.513, 23.906], [5.308, 0.935, 22.094], [7.06, 1.264, 23.904], [9.257, 8.225, 15.336], [10.358, 8.681, 17.047], [1.008, 7.052, 17.07], [8.808, 2.41, 23.479], [3.561, 3.704, 23.853], [7.016, 7.813, 19.841], [1.812, 7.658, 23.483], [1.81, 0.936, 22.093], [0.059, 1.264, 23.906], [3.561, 6.511, 23.904], [6.767, 1.39, 16.502], [8.364, 5.236, 11.76], [3.489, 4.897, 20.261], [0.059, 10.323, 22.382], [3.56, 5.072, 22.378], [8.654, 9.223, 19.74], [8.79, 10.04, 17.83], [5.289, 4.213, 19.769], [5.16, 6.363, 16.579], [0.108, 4.986, 20.288], [0.307, 1.574, 17.126], [8.829, 3.122, 15.311], [5.31, 7.659, 23.479], [1.81, 2.409, 23.481], [0.059, 8.955, 23.857], [5.173, 8.884, 19.581], [2.499, 2.02, 19.125], [7.205, 4.844, 20.237], [8.809, 0.934, 22.091], [0.951, 0.88, 18.878], [5.308, 8.907, 21.895], [8.871, 1.657, 16.611], [6.955, 10.384, 20.125], [5.31, 6.184, 22.089], [5.806, 5.079, 15.252], [7.057, 8.955, 23.854], [5.775, 5.298, 18.174], [7.06, 3.706, 23.856], [4.83, 7.977, 14.864], [0.056, 3.706, 23.853], [0.059, 5.074, 22.379], [8.81, 7.659, 23.482], [8.81, 6.186, 22.092], [10.382, 10.173, 20.252], [9.034, 3.723, 19.724], [0.604, 8.492, 12.724], [0.09, 2.482, 19.837], [0.997, 9.613, 15.521], [7.028, 9.402, 15.848], [1.938, 7.656, 19.702], [0.688, 2.774, 14.488], [6.574, 2.879, 14.398], [5.202, 2.457, 19.063], [8.513, 2.519, 11.982], [3.233, 1.233, 11.853], [3.248, 9.428, 16.544], [7.047, 7.176, 16.883], [3.606, 9.813, 20.26], [3.846, 5.455, 13.773], [8.918, 5.653, 15.271], [8.872, 4.88, 18.095]]}, "structure_after_r2SCAN": {"cell_angstrom": [10.5, 10.5, 29.0], "elements": "O O O O O O Si O Si Si Si O O O O O Si Si Si O O O O O O Si Si Si O O O Si O O O O Si O O O O Si O O O O Si Si O O Si Si O O Si O O O O O Si Si Si Si O O O Si O O O Si O O Hf O O Hf Hf Hf O O O Hf O O O O Hf O O O Hf O O Hf O O O O Hf O Hf O O Hf O O O O O O Hf Hf Hf O Hf Hf O O O Hf Hf O Hf O O O Hf O Hf O O O O O O O O Hf Hf O O Hf O O O Sr Sr Sr Sr O O Ba Sr O O Sr Ba O", "tags": "0100011001001011101011011001110111101000011011110111000011000001101010102222111211211221221221212221112212222111221111111222111212112121212222111111111111111111", "positions_angstrom": [[2.609, 7.785, 8.129], [5.812, 6.005, 11.359], [5.663, 5.964, 8.346], [4.306, 8.141, 6.181], [8.296, 1.01, 6.018], [7.553, 7.919, 11.899], [9.082, 1.07, 11.897], [8.242, 5.737, 7.341], [5.286, 4.387, 8.28], [9.18, 3.964, 11.37], [10.488, 8.053, 6.295], [6.395, 3.799, 7.271], [3.406, 5.158, 11.308], [2.153, 3.563, 5.561], [5.316, 3.889, 9.809], [1.23, 9.844, 9.325], [1.751, 4.624, 11.71], [8.825, 5.439, 5.855], [1.304, 8.238, 8.96], [3.838, 4.085, 7.618], [4.767, 1.082, 10.075], [1.476, 6.097, 12.488], [0.274, 1.742, 5.851], [6.763, 9.866, 10.114], [3.24, 8.034, 12.596], [6.728, 1.001, 6.348], [0.624, 3.317, 6.095], [1.714, 6.053, 16.515], [7.774, 6.786, 9.631], [9.506, 0.463, 10.476], [6.477, 1.127, 7.976], [5.701, 0.252, 9.146], [2.292, 3.511, 12.794], [5.524, 9.453, 12.466], [5.189, 3.654, 12.479], [6.797, 8.0, 7.365], [0.51, 3.485, 9.236], [1.538, 8.068, 5.777], [9.853, 0.628, 8.045], [2.889, 5.972, 6.106], [6.051, 10.086, 5.924], [1.708, 7.638, 12.038], [0.994, 1.948, 9.618], [4.785, 4.361, 5.201], [8.965, 0.734, 14.98], [1.466, 4.436, 10.088], [4.284, 9.011, 13.461], [0.174, 0.561, 9.382], [9.567, 6.902, 5.557], [9.478, 3.734, 9.782], [6.922, 9.42, 11.648], [7.326, 6.485, 11.146], [9.976, 4.324, 5.525], [4.895, 9.647, 8.246], [7.15, 6.618, 8.158], [6.222, 2.207, 5.364], [3.165, 6.651, 16.044], [1.458, 7.59, 10.426], [7.487, 4.775, 5.092], [0.604, 3.731, 7.65], [3.409, 4.463, 6.084], [5.507, 8.925, 6.927], [6.265, 3.812, 5.65], [4.921, 4.605, 11.224], [3.586, 10.349, 13.975], [0.049, 7.833, 7.947], [10.424, 1.026, 12.786], [2.859, 7.511, 6.546], [0.045, 4.113, 12.174], [9.984, 9.557, 5.946], [7.969, 10.459, 12.439], [9.77, 0.587, 6.438], [8.63, 4.164, 21.724], [1.637, 9.415, 21.73], [6.88, 10.829, 22.209], [3.38, 1.769, 23.738], [1.806, 5.347, 17.95], [6.31, 1.588, 18.246], [1.616, 4.233, 19.583], [5.132, 2.916, 23.312], [9.288, 8.09, 18.619], [3.942, 8.144, 18.432], [3.386, 9.46, 23.689], [10.186, 9.839, 14.026], [5.296, 10.412, 17.705], [1.633, 6.694, 21.921], [6.883, 7.02, 23.733], [1.225, 5.077, 15.338], [6.882, 5.579, 22.207], [1.633, 4.166, 21.726], [8.079, 2.602, 18.462], [5.135, 4.162, 21.725], [3.381, 10.828, 22.212], [1.258, 9.828, 18.043], [8.632, 9.413, 21.727], [7.519, 6.823, 18.476], [-0.117, 7.02, 23.735], [5.13, 1.442, 21.923], [6.882, 1.77, 23.733], [9.144, 8.606, 15.207], [10.227, 9.085, 16.952], [0.697, 7.318, 16.705], [8.631, 2.917, 23.308], [3.383, 4.211, 23.683], [6.846, 8.334, 19.632], [1.634, 8.164, 23.313], [1.632, 1.443, 21.922], [-0.119, 1.771, 23.736], [3.384, 7.018, 23.734], [6.754, 1.747, 16.294], [8.252, 5.261, 11.738], [3.335, 5.386, 20.117], [-0.118, 10.83, 22.211], [3.382, 5.579, 22.207], [8.482, 9.702, 19.584], [8.632, 10.412, 17.632], [5.129, 4.701, 19.592], [5.198, 6.72, 16.287], [-0.066, 5.448, 20.121], [0.306, 1.822, 17.075], [8.903, 3.49, 15.291], [5.133, 8.166, 23.309], [1.632, 2.916, 23.311], [-0.119, 9.461, 23.686], [4.954, 9.425, 19.472], [2.464, 2.562, 19.01], [7.051, 5.312, 20.072], [8.632, 1.44, 21.921], [1.026, 1.243, 18.847], [5.13, 9.414, 21.724], [8.871, 1.969, 16.542], [6.811, 10.914, 19.949], [5.133, 6.691, 21.918], [5.661, 5.281, 15.142], [6.88, 9.462, 23.683], [5.605, 5.868, 18.064], [6.882, 4.213, 23.685], [4.942, 8.254, 14.766], [-0.121, 4.212, 23.682], [-0.118, 5.58, 22.208], [8.633, 8.166, 23.312], [8.633, 6.692, 21.921], [10.214, 10.679, 20.088], [8.895, 4.139, 19.559], [0.64, 8.608, 12.724], [-0.005, 2.924, 19.587], [0.945, 9.946, 15.429], [6.972, 9.799, 15.632], [1.74, 7.926, 19.574], [0.65, 2.865, 14.451], [6.688, 3.205, 14.247], [5.128, 3.016, 18.73], [8.422, 2.578, 11.91], [3.158, 1.319, 11.757], [3.153, 9.576, 16.426], [7.029, 7.544, 16.682], [3.411, 10.486, 20.096], [3.54, 5.364, 13.865], [9.158, 5.995, 15.246], [8.728, 5.32, 17.954]]}, "run_times": ["melt and quench of 2 cells with the learned potential PET-MAD, 64 runs (160 atoms): 2,636 to 7,212 s each on 4 vCPUs (AMD EPYC, Intel Xeon).", "r²SCAN relaxation, 127 runs (160 atoms): 93 to 1,221 s each on 16 vCPUs (AMD EPYC, Intel Xeon).", "HSE06 single point, 4 runs (160 atoms): 686 to 1,504 s each on 16 vCPUs (AMD EPYC, Intel Xeon)."]}